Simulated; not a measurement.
{"film": "amorphous InGaZnO₄ of low density (4.75 g/cm³)", "defect": "one H in an oxygen vacancy", "method": "Plane-wave PAW DFT in VASP 6.6.1, with the potentials In_d, Ga_d_GW, Zn, O and H, at 450 eV, in a periodic amorphous cell of about 72 metal atoms, made self-consistent at the one k-point (¼, ¼, ¼). Each run begins with a rough one in PBEsol, which in a charged cell gives a BRMIX warning, as it starts from neutral atoms. Every run is a single point at a structure that r²SCAN relaxed in our DFT code, in a cell that a learned potential had quenched. A defect's structure is a minimum from a search about one site. It needn't be the lowest there, nor its charge the stable one. The cell has one defect for about 100 O, and a uniform background cancels any charge. Its O are matched to the perfect film's by the least movement, which also names any vacant site, and a distance from the defect is from the nearest of that site and its H. r²SCAN and LAK are meta-GGAs, and HSE06 is a screened hybrid. A shift is a core electron's binding energy, as XPS sees it, less its element's mean in the perfect cell. An initial-state shift has no hole, and is that of the depth of r²SCAN's 1s level, for the metals too. A shift with the hole comes from the cost in total energy of taking an electron from one atom's O 1s, In 3d, Ga 2p or Zn 2p shell and out of the cell, while the valence electrons relax, without spin, and the atoms and the other core electrons are held. That cost less the 1s level's depth is set against its mean over eight O, or two atoms of that metal, drawn at random from the perfect cell, and the difference is added to the initial-state shift. A defect's cell is aligned with the perfect one on the levels of the half of the atoms that lie furthest from the defect. The atoms described are any hydroxyl's O, the nearest metal to any H on metal and, where electrons are trapped, the nearby metal or pair of metals whose spheres gain most s electrons in r²SCAN. Beside an H, those must also match the metals that hold the electrons in our DFT code. If that leaves no O or no metal, the most changed one is added, which is that within 4 Å whose 1s level the defect moves most, up or down. In, Ga and Zn count as bonded to O within 2.65, 2.35 and 2.5 Å, and to H within 2.45, 2.2 and 2.25, and H to O within 1.3.", "film's_making": "The film is modelled by 8 cubic, periodic and stoichiometric cells of 168 atoms, with no surface and no hydrogen of their own. A learned potential cooled each from a melt, at 10 K/ps from 1,900 to 700 K, in a swollen box that it then released, which left it less dense, with wider voids. r²SCAN relaxed the cells to zero pressure, though a cube keeps a shear stress of about 1 GPa, and aged them: it put a vacancy (neutral, and +2) or a proton at each O, or a hydride beside each metal atom, relaxed, undid that and relaxed again, and kept any form that was over 0.04 eV lower with no O–O or metal–metal bond. A wider search can still find lower ones. A sputtered or ALD film isn't made so, and its structure may differ.", "known_errors": "An initial-state shift can have the wrong sign beside a defect: in our first 450 or so defects, r²SCAN's hole added 0.4 to 1.0 eV at a hydroxyl, and took 0.3 to 1.0 eV from a metal with trapped electrons, 0.2 ± 0.1 from a hydride's metal and 0.1 ± 0.2 from an O beside a vacancy. Beside a charged defect that was alone, with no free carriers, the shifts would be roughly 0.2 eV higher for each positive charge and lower for each negative one, which can be 100% of them, and that isn't added. The few drawn atoms leave the zero of the shifts with a hole unsure by about 0.04 eV, or 8% of a shift of 0.5 eV. In five defects' cells, a cutoff of 600 eV or four k-points moved r²SCAN's shifts by at most 0.01 eV, or 2% of their mean size. Between gases, such shifts were within about 5% of those of PySCF with all electrons, though each metal had only two or three gases. No larger cell was tried, and no second code has repeated a film.", "lab_check": "Against hydroxyls' measured O 1s shifts in eight crystalline hydroxides and oxyhydroxides, r²SCAN's were 14% (0.16 eV) off on average, mostly too small, which passes our bar of 25%. LAK's and HSE06's were 12% off. In amorphous InGaZnO₄, ZnGa₂O₄ and ZnAl₂O₄, seven separations of O 1s from a metal's line, less the same in that metal's own oxide, were 92% (0.23 eV) off in r²SCAN, which misses that bar, though the sources themselves scatter by 0.1 to 0.3 eV. The shifts of metal–metal bonds in GaSe and InSe had the right sign and were 33% too small, but are too few for a test. No shift at a vacancy or a hydride was checked.", "series": "XPS shifts: single H atoms in oxygen vacancies in amorphous InGaZnO₄ of low density (4.75 g/cm³)", "cell": {"name": "cell 4, site 97", "atoms_with_no_defect": "In24 Ga24 Zn24 O96", "side_Å": 13.71, "film's_density_g/cm³": 4.75}, "charge": "+1", "hydrogen_is": "H on metal", "metals_about_the_vacant_site_in_the_perfect_film": "In2Zn", "atoms_within_4_Å_of_the_defect_or_described_below,_by_their_numbers_in_this_cell,_xyz_in_Å": "the vacant site: -0.24 -0.24 0.97; H 167: 0.00 0.00 0.00; In 18: 1.69 0.18 0.42; Zn 71: 0.80 -0.17 3.23; In 13: -2.10 -1.25 -0.56; O 131: 0.55 -2.03 2.84; O 89: 1.65 1.18 2.29; Zn 55: -1.38 -2.25 2.67; O 76: -2.93 -1.25 1.47; O 74: -0.67 -2.57 -1.31; O 94: -2.54 0.35 -1.61; O 127: 2.39 -1.84 0.48; O 115: 3.34 1.17 -0.21; O 129: -0.21 -0.52 -3.56; Ga 31: 0.20 -2.21 -2.97; Zn 50: 1.93 -3.14 1.86; O 145: -2.11 -1.15 4.11; Ga 42: -3.54 -0.45 3.11", "about_this_form": ["A wider search in r²SCAN has since found a lower form at this site and charge."], "atoms": [{"line": "O 1s of atom 89", "is": "the most changed O within 4 Å", "neighbours_(and_how_many_O_each_metal_has)": "Zn at 1.85 Å (3 O), Ga at 1.89 Å (4 O), In at 2.12 Å (3 O)", "from_the_defect_Å": 2.71, "in_the_perfect_film": "Ga at 1.83 Å (4 O), Zn at 1.94 Å (4 O), In at 2.08 Å (4 O)", "moved_from_there_Å": 0.15, "initial-state_shift_in_r²SCAN_eV": 0.37, "of_which_the_change_from_the_perfect_film_eV": 0.65, "shift_with_the_hole_eV": {"r²SCAN": 0.38, "LAK": 0.4, "HSE06": 0.38}}, {"line": "In 3d of atom 18", "is": "the nearest metal to an H on metal", "neighbours": "O at 2.02, 2.12 and 2.14 Å; H at 1.75 Å; nearest metal Zn at 2.97 Å", "from_the_defect_Å": 1.75, "in_the_perfect_film": "O at 2.02, 2.07, 2.08 and 2.10 Å; nearest metal Zn at 2.78 Å", "moved_from_there_Å": 0.17, "initial-state_shift_in_r²SCAN_eV": 0.64, "of_which_the_change_from_the_perfect_film_eV": 0.32, "shift_with_the_hole_eV": {"r²SCAN": 0.51, "LAK": 0.51, "HSE06": 0.53}}], "other_atoms_within_4_Å": {"columns": "the atom (and its neighbours), its distance from the defect in Å, its initial-state shift in r²SCAN, and the change in that from the perfect film, in eV", "rows": ["Zn 71 (3 O, was 4 O) 2.49 0.81 0.70", "In 13 (4 O, was 5 O) 2.51 0.69 0.59", "O 131 (Zn4) 2.70 0.53 0.63", "Zn 55 (4 O) 2.87 0.80 0.15", "O 76 (InGa2Zn) 2.92 1.00 0.35", "O 74 (In2Ga) 2.96 1.01 0.55", "O 94 (InZn2) 3.03 -0.11 0.33", "O 127 (InGaZn) 3.06 0.42 0.03", "O 115 (In3) 3.54 0.11 -0.12", "O 129 (InGaZn) 3.60 0.19 0.04", "Ga 31 (4 O) 3.71 0.56 0.18", "Zn 50 (4 O) 3.73 0.32 0.24", "O 145 (Ga2Zn) 3.77 0.58 0.05", "Ga 42 (4 O) 3.93 0.59 0.15"]}, "initial-state_shifts_in_r²SCAN_of_the_cell's_95_O": {"mean_change_from_the_perfect_film_of_the_9_within_4_Å_eV": 0.28, "greatest_eV": {"here": 1.01, "at_the_same_sites_in_the_perfect_film": 0.94}, "number_over_+0.8_eV": {"here": 5, "at_the_same_sites_in_the_perfect_film": 2}}, "rough_addition_to_the_shifts_beside_the_defect_if_it_were_alone,_with_no_background_or_free_carriers,_as_a_point_charge_in_the_film's_calculated_static_permittivity_eV": 0.3, "mean_seconds_for_one_hole_on_16_vCPUs,_with_the_last_two_starting_from_r²SCAN's_orbitals": {"the start in PBEsol": 357, "r²SCAN": 588, "LAK": 568, "HSE06": 2436}, "run_times": ["r²SCAN ground state, with core levels and field gradients, in VASP, 2 runs (168 atoms): 566 to 794 s each on 16 vCPUs (AMD EPYC, Intel Xeon).", "single points with a core hole in r²SCAN, then LAK, then HSE06, in VASP, 2 runs (168 atoms): 3,635 to 4,265 s each on 16 vCPUs (AMD EPYC, Intel Xeon).", "LAK ground state, with core levels and field gradients, in VASP (168 atoms): 1,064 s on 16 vCPUs (Intel Xeon).", "HSE06 ground state, with core levels and field gradients, in VASP (168 atoms): 3,855 s on 16 vCPUs (AMD EPYC)."]}